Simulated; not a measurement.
{"formula": "La4Pd5Cu2", "space_group": "P2/m", "property": "electric field gradients and quadrupole couplings", "method": {"name": "r²SCAN", "program": "our DFT code", "known_error": "In our tests on 74 crystals, 83 quadrupole couplings of various elements lay typically 10% from the measured ones, and within 25% four times in five, though small ones can be far off."}, "notes": ["The gradients are for atoms at rest. Vzz is the tensor's principal value of largest size. A coupling is the size of eQVzz/h, for the isotope's tabulated quadrupole moment Q (Stone, IAEA, INDC(NDS)-0833, 2021). A site's number counts its element's sites in the structure's order."], "caution": "Some of these results are doubtful; see the notes after them.", "structure": {"cell": {"a": 7.229, "b": 4.025, "c": 8.387, "beta": 90.58}, "sites": [["La", "2m", 0.238, 0, 0.6236], ["La", "2m", 0.2624, 0, 0.1229], ["Pd", "1b", 0, 0.5, 0], ["Pd", "2n", 0.0613, 0.5, 0.337], ["Pd", "2n", 0.365, 0.5, 0.8687], ["Cu", "2n", 0.4179, 0.5, 0.3753]], "relaxed_in": "r²SCAN", "starting_structure": "a calculated one from the Alexandria database"}, "values": {"sites": {"La1": {"Vzz_1e21_V_per_m2": 3.36, "asymmetry": 0.93, "isotope": "139La", "quadrupole_coupling_size_MHz": 16.7, "highest_NQR_line_MHz": 3.25}, "La2": {"Vzz_1e21_V_per_m2": -4.33, "asymmetry": 0.62, "isotope": "139La", "quadrupole_coupling_size_MHz": 21.6, "highest_NQR_line_MHz": 4.43}, "Pd1": {"Vzz_1e21_V_per_m2": -21.6, "asymmetry": 0.37, "isotope": "105Pd", "quadrupole_coupling_size_MHz": 345, "highest_NQR_line_MHz": 101}, "Pd2": {"Vzz_1e21_V_per_m2": -14.9, "asymmetry": 0.77, "isotope": "105Pd", "quadrupole_coupling_size_MHz": 238, "highest_NQR_line_MHz": 65.5}, "Pd3": {"Vzz_1e21_V_per_m2": -13.9, "asymmetry": 0.95, "isotope": "105Pd", "quadrupole_coupling_size_MHz": 223, "highest_NQR_line_MHz": 59.4}, "Cu": {"Vzz_1e21_V_per_m2": 6.59, "asymmetry": 0.28, "Vzz_axis": "along b", "isotope": "63Cu", "quadrupole_coupling_size_MHz": 35.0, "highest_NQR_line_MHz": 17.8}}}, "ground_state": {"method": "r²SCAN", "program": "our DFT code", "energy_above_hull_meV_per_atom": 20, "magnetic_order": "none"}, "notes_on_the_results": {"notes": ["By Löwdin's projections, Cu's d orbitals hold 9.73 electrons, and dxy + dx²−y² − (dxz + dyz)/2 − dz² is +0.01, with z along the axis of Vzz. These counts move charge from anions to cations, so they compare only between sites with like neighbours, and to about 0.03 electron. A positive imbalance makes Vzz more positive, but uneven p orbitals, which aren't counted, often outweigh it.", "The gradient at Pd1, Pd2 and Pd3 is what is left of large parts that cancel. In our repeats of gradients over 0.3 × 10²¹ V/m² that passed our other checks, our DFT code's and VASP's sizes differed by over a quarter at 3 of 36 sites of Pd and 12 of 55 of Pt.", "At La1, La2, Pd1, Pd2 and Pd3, a coarser mesh of k-points may change the gradient by up to a quarter, or by 0.04 × 10²¹ V/m² where it is small.", "Where the asymmetry is near 1, Vzz's sign and axis say little."]}, "run_times": {"this_property": ["Our DFT code, r²SCAN single point with electric field gradients, 2 runs (11 atoms): 13 s (360 k-points) and 30 s (756 k-points) on 16 vCPUs (AMD EPYC).", "Our DFT code, r²SCAN single point (11 atoms, 360 k-points): 26 s on 16 vCPUs (AMD EPYC).", "Together these used 18 vCPU-minutes."]}}